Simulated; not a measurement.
{"formula": "TiNb4Mn5", "space_group": "P4/mmm", "property": "orbital make-up of the electronic states", "method": {"name": "r²SCAN, with Löwdin's projections of the states", "program": "our DFT code", "known_error": "In our tests on 61 crystals, our DFT code and VASP agreed within 0.05 eV on a centre and 1 point on a share nine times in ten, but another choice of orbitals often changes a share by 10 to 60% of itself, and typically moves a centre by 0.1 eV, or by 0.3 for an early metal's d and 0.7 for a metal's p."}, "notes": ["Our DFT code projects the states on free atoms' orbitals, made orthogonal by Löwdin's method, and our own script averages over energy, so counts and shares are approximate.", "A shell's centre is the mean energy of the middle 80% of its filled states, over all its element's atoms, and its marks are the means around their 10% and 90% points. Its count includes its share of the bonds, so a formally empty shell has one too.", "Energies are from the Fermi level, and states are counted down to −12 eV, or −17 for Ti 3d and Nb 4d. A shell may have gaps between its marks, so its centre is a mean and needn't be a level. Weight in a distant band can pull a mark far out, and the centre too.", "Densities of states are of both spins, and are converged to about 5%, except beside narrow peaks and in dips. Those at the Fermi level are averaged over about 0.1 eV, so beside a steep edge they take in its tail.", "The rest of the states lies in shells that aren't named, such as most elements' outer s, or in no orbital, as between the atoms. Most metals' empty p shells aren't projected on, so their neighbours' counts and shares take in part of that weight."], "structure": {"cell": {"a": 3.036, "c": 15.151}, "sites": [["Ti", "1a", 0, 0, 0], ["Nb", "2g", 0, 0, 0.1958], ["Nb", "2g", 0, 0, 0.3986], ["Mn", "1d", 0.5, 0.5, 0.5], ["Mn", "2h", 0.5, 0.5, 0.0993], ["Mn", "2h", 0.5, 0.5, 0.2994]], "relaxed_in": "r²SCAN", "starting_structure": "a calculated one from the Alexandria database"}, "values": {"filled_shells": {"Ti 3d": {"electrons_per_atom": 2.9, "centre_eV": -1.63, "lower_mark_eV": -3.3, "upper_mark_eV": -0.6}, "Nb 4d": {"electrons_per_atom": 4.3, "centre_eV": -2.59, "lower_mark_eV": -4.1, "upper_mark_eV": -1.0}, "Mn 3d": {"electrons_per_atom": 6.0, "centre_eV": -1.59, "lower_mark_eV": -3.2, "upper_mark_eV": -0.5}}, "states_at_the_fermi_level_per_eV_per_atom": 0.35, "mean_states_per_eV_per_atom_in_ranges_from_the_fermi_level": {"−1.5 to 0 eV": 1.52, "−0.3 to 0 eV": 0.75, "0 to 0.3 eV": 0.29, "0 to 1.5 eV": 0.81}, "shares_at_the_fermi_level_percent": {"Mn 3d": 56, "Nb 4d": 17, "Ti 3d": 5, "the rest": 22}, "states_at_the_fermi_level_per_eV_per_atom_of_its_element": {"Ti 3d": 0.18, "Nb 4d": 0.15, "Mn 3d": 0.39}}, "ground_state": {"method": "r²SCAN", "program": "our DFT code", "energy_above_hull_meV_per_atom": 56, "magnetic_order": "none"}, "notes_on_the_results": {"notes": ["Within 1.5 eV of the Fermi level the density of states, per eV and atom and averaged over about 0.1 eV, is highest (2.31) at +1.35 eV. Within 1.5 eV of the Fermi level it is lowest (0.27) at +0.35 eV."]}, "run_times": {"this_property": ["Our DFT code, r²SCAN single point with density of states (10 atoms, 432 k-points, 2,420-point k-mesh for the density of states): 20 s on 16 vCPUs (AMD EPYC)."]}}